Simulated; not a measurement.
{"material": "amorphous SiO₂/largely crystalline HfO₂ with an oxide layer of 50% Ce and 50% Dy", "family": "dipole layers between amorphous silica and largely crystalline hafnia", "design": {"dopant": "Ce", "codopant": "Dy", "share": 50}, "added_cations_1e14_per_cm2": {"Ce": 3.63, "Dy": 3.63}, "method": "Learned potentials made this structure. NEP89 quenched the two films, and PET-MAD relaxed them, and then, with every mass set to 25 u, melted the middle of the stack at 5000 K, held it at 3200 K for 4.5 ps, cooled it to 1400 K in 9 ps and then to 100 K, and relaxed it. r²SCAN in our DFT code at 500 eV (PAW, Γ point, dipole correction) then relaxed it for up to 12 steps, towards 0.12 eV/Å. Atoms tagged 0 stayed where the potentials put them, and those tagged 2 moved as one body. The undoped stacks' and crystalline oxides' values were calculated beforehand in our DFT code, with the same PAW files. A threshold shift is the vacuum step of a blank, which is the same stack with a layer of HfO₂, less this stack's. The learned potential is poor for open 4f shells, so it melted Y in place of Dy, and only the DFT relaxation tells the two apart. There Dy is trivalent, with its 4f electrons held in the core, so their levels are left out of the gap.", "check_against_measurements": "This method missed its check: for six elements, differences between mean shifts were 0.32 V off, where 0.25 was allowed and predicting no change gives 0.44. That supports a large change's direction, and not its size. The other quantities are unchecked. No measured shift was compared for Ce. Measured with Dy alone, in other stacks: about −0.25 V from a 1 nm cap, of which an unknown share reached the interface (Van Elshocht et al., Journal of Vacuum Science and Technology B 27, 209, 2009).", "limits": "There is no silicon channel, gate metal or fixed charge, and the layer was put at the interface by hand. The potentials have no explicit long-range electrostatics. PET-MAD's energies favour large dipoles more than r²SCAN's do, so it probably exaggerates differences between layers. The slab's free faces can set its gap. The melt's height is fixed by an assumed volume for each oxide, which the added thickness mostly repeats.", "note": "This is one small glass. Its step scatters from glass to glass by 0.6 to 1.2 V, depending on the layer, so only the mean of many is a prediction. A state's shares are as our DFT code divides it among the atoms, and another division would give other shares.", "caution": "Some of these results are doubtful; see the notes after them.", "zero_of_the_shifts": "The blank only adds HfO₂ to HfO₂, which should shift nothing, yet its vacuum step lies 0.26 ± 0.05 V from that of the stack with no layer, for an unknown cause. So the zero of these shifts is unsure by about that much, and those from the blank were mostly more negative than the measured ones.", "threshold_shift_of_all_cells_V": {"mean": -0.493, "standard_error": 0.064, "cells": 121, "mean_from_the_stack_with_no_layer": -0.224}, "r2SCAN": {"vacuum_step_hafnia_less_silica_eV": -0.539, "slab_gap_eV": 1.534, "highest_filled_state_shares": {"O": 0.95, "Si": 0.0, "Hf": 0.04, "Ce": 0.0, "Dy": 0.0}, "lowest_empty_state_shares": {"O": 0.04, "Si": 0.0, "Hf": 0.0, "Ce": 0.95, "Dy": 0.0}, "threshold_shift_V": -0.75, "largest_force_left_eV_per_angstrom": 1.948, "dopants": {"Ce": {"effective_coordination_number": 4.75, "oxygen_bond_angstrom": 2.2, "share_of_its_oxygens_on_Si": 0.19, "share_of_its_oxygens_on_Hf": 0.71}, "Dy": {"effective_coordination_number": 5.34, "oxygen_bond_angstrom": 2.238, "share_of_its_oxygens_on_Si": 0.6, "share_of_its_oxygens_on_Hf": 0.5}}, "Si_O_Si_bridges": 41, "oxygens_on_one_Si": 14, "O_O_bonds": 0}, "structure_from_the_learned_potentials": {"cell_angstrom": [10.5, 10.5, 29.0], "elements": "O O O Si O Si Si Si Si O O O Si O O Si O O Si O Si O O Si O Si O Si O Si O O O O O Si O O Si O Si O O O O O O Si O O O O O O O Si O Si Si Si Si O Si O O O O O Si O O O O Hf O Hf Hf O O O O O O O O O Hf Hf O O O Hf O Hf O O O O Hf O Hf O O O Hf O Hf Hf O O O O Hf Hf Hf O Hf Hf O Hf O O O Hf Hf Hf O O O Hf O Hf O O O O O O O O Hf O O O Ce Dy O O O O O Dy O O O O Ce O Ce Dy Dy Ce O O O O", "tags": "1010011110010111110000110000100011111101010100100001000111101011010101002212212212222111212111222221221121112122122111121111221212211121211112221111111111111111111111", "positions_angstrom": [[3.11, 5.215, 9.795], [8.64, 5.703, 7.378], [2.288, 9.784, 8.986], [5.654, 4.928, 6.568], [6.681, 10.021, 8.678], [6.133, 1.036, 8.972], [3.149, 7.712, 15.664], [3.721, 6.258, 10.861], [1.724, 4.868, 9.072], [6.353, 4.644, 8.015], [8.553, 8.902, 7.26], [1.876, 8.634, 16.209], [1.719, 0.686, 8.359], [2.456, 6.314, 15.207], [8.46, 7.541, 14.485], [9.468, 10.113, 11.402], [4.972, 1.12, 10.092], [0.565, 10.4, 11.536], [2.967, 1.622, 5.79], [2.766, 3.223, 5.479], [8.082, 9.222, 8.757], [2.188, 3.916, 7.848], [7.413, 7.828, 9.421], [1.68, 1.038, 11.279], [8.873, 7.211, 5.231], [7.969, 4.474, 8.225], [9.904, 9.843, 5.219], [2.728, 4.519, 6.433], [1.315, 2.43, 12.078], [0.227, 0.651, 5.76], [0.451, 7.987, 6.601], [4.494, 1.259, 5.297], [7.348, 3.119, 12.06], [9.174, 9.782, 9.817], [8.174, 4.401, 9.828], [3.157, 8.427, 9.086], [1.545, 1.538, 9.715], [5.948, 8.748, 11.435], [8.563, 2.838, 5.837], [3.154, 0.615, 11.783], [8.208, 5.837, 5.807], [7.324, 1.921, 9.594], [2.876, 1.287, 7.384], [4.355, 3.038, 11.975], [8.455, 3.114, 7.451], [5.592, 3.574, 5.703], [3.578, 5.745, 12.387], [9.53, 8.482, 6.047], [0.432, 0.506, 7.376], [6.58, 5.996, 5.76], [1.726, 0.815, 5.098], [2.883, 7.649, 10.516], [4.114, 5.325, 6.694], [0.811, 6.047, 8.387], [7.326, 1.817, 5.422], [8.774, 9.05, 14.018], [5.595, 0.894, 12.784], [4.566, 1.496, 11.65], [5.894, 7.92, 10.073], [1.43, 6.865, 7.135], [8.023, 2.931, 10.609], [1.761, 5.754, 5.984], [0.191, 3.37, 11.363], [0.78, 4.294, 10.201], [8.563, 4.352, 5.152], [5.296, 6.436, 10.468], [5.712, 1.647, 7.536], [4.765, 8.533, 9.036], [5.797, 2.002, 5.965], [4.08, 8.454, 14.63], [2.737, 7.598, 7.765], [9.898, 2.016, 5.456], [8.18, 3.104, 22.089], [9.654, 10.103, 23.473], [3.808, 2.984, 17.111], [9.655, 3.104, 23.473], [1.816, 8.353, 22.37], [6.843, 8.391, 20.211], [0.449, 4.852, 23.841], [2.929, 6.603, 22.086], [3.921, 10.039, 18.201], [5.65, 6.605, 21.892], [8.508, 1.355, 23.902], [3.257, 4.854, 23.9], [8.178, 6.607, 22.09], [1.397, 6.594, 18.066], [5.517, 3.23, 19.724], [2.749, 8.347, 18.487], [0.449, 8.354, 23.844], [9.357, 2.753, 17.937], [5.649, 10.104, 21.892], [5.35, 10.088, 19.696], [1.525, 4.851, 20.317], [0.235, 9.85, 16.522], [0.403, 3.103, 21.885], [5.698, 1.353, 23.849], [2.932, 3.104, 22.085], [8.509, 8.356, 23.902], [4.403, 3.102, 23.476], [6.768, 1.375, 20.264], [7.067, 1.355, 22.377], [3.256, 1.354, 23.899], [9.566, 8.292, 19.762], [9.571, 2.47, 10.682], [7.068, 4.854, 22.376], [7.056, 5.894, 12.796], [5.765, 6.556, 19.687], [0.091, 10.193, 19.861], [0.4, 10.102, 21.886], [4.568, 4.957, 18.949], [0.401, 6.604, 21.887], [8.51, 4.856, 23.901], [7.608, 1.644, 13.613], [7.065, 8.355, 22.379], [1.818, 4.852, 22.37], [9.588, 4.998, 19.529], [0.331, 6.485, 19.809], [10.282, 2.933, 16.159], [6.72, 4.832, 20.324], [4.4, 10.103, 23.476], [1.623, 8.307, 20.254], [0.258, 6.568, 13.672], [8.994, 4.785, 16.002], [8.092, 8.464, 18.404], [1.817, 1.354, 22.369], [9.654, 6.604, 23.473], [1.401, 3.356, 18.12], [5.698, 4.853, 23.846], [1.493, 1.341, 20.144], [4.401, 6.602, 23.476], [5.653, 3.103, 21.891], [8.029, 1.392, 18.666], [10.241, 4.368, 12.529], [0.938, 1.236, 16.398], [3.256, 8.354, 23.898], [6.818, 10.14, 18.283], [0.449, 1.354, 23.841], [6.65, 2.883, 18.101], [7.466, 10.027, 14.222], [9.331, 10.376, 18.053], [0.117, 3.298, 19.717], [2.928, 10.104, 22.086], [8.177, 10.105, 22.089], [5.697, 8.354, 23.851], [8.928, 6.306, 12.594], [5.528, 4.408, 13.184], [9.119, 2.049, 14.834], [6.983, 6.784, 18.091], [9.531, 8.107, 16.982], [3.837, 7.251, 17.097], [1.356, 9.919, 18.322], [1.751, 5.046, 13.514], [9.452, 1.425, 20.112], [8.538, 0.711, 12.067], [1.157, 4.237, 15.488], [5.205, 5.117, 15.482], [6.862, 4.488, 16.422], [6.599, 3.087, 14.628], [2.694, 1.442, 18.162], [10.413, 6.478, 15.862], [5.539, 9.3, 13.369], [2.993, 4.867, 17.186], [9.116, 8.791, 12.36], [10.06, 9.721, 14.67], [4.33, 1.555, 19.697], [4.363, 8.103, 19.722]]}, "structure_after_r2SCAN": {"cell_angstrom": [10.5, 10.5, 29.0], "elements": "O O O Si O Si Si Si Si O O O Si O O Si O O Si O Si O O Si O Si O Si O Si O O O O O Si O O Si O Si O O O O O O Si O O O O O O O Si O Si Si Si Si O Si O O O O O Si O O O O Hf O Hf Hf O O O O O O O O O Hf Hf O O O Hf O Hf O O O O Hf O Hf O O O Hf O Hf Hf O O O O Hf Hf Hf O Hf Hf O Hf O O O Hf Hf Hf O O O Hf O Hf O O O O O O O O Hf O O O Ce Dy O O O O O Dy O O O O Ce O Ce Dy Dy Ce O O O O", "tags": "1010011110010111110000110000100011111101010100100001000111101011010101002212212212222111212111222221221121112122122111121111221212211121211112221111111111111111111111", "positions_angstrom": [[3.135, 5.267, 9.728], [8.64, 5.703, 7.378], [2.276, 9.785, 8.974], [5.654, 4.928, 6.568], [6.681, 10.021, 8.678], [6.137, 1.034, 8.958], [2.612, 8.16, 15.385], [3.749, 6.294, 10.8], [1.736, 4.87, 9.081], [6.353, 4.644, 8.015], [8.553, 8.902, 7.26], [1.343, 9.09, 15.892], [1.719, 0.686, 8.359], [1.918, 6.756, 14.932], [8.11, 7.47, 14.054], [9.464, 10.138, 11.294], [4.96, 1.108, 10.051], [0.578, 10.293, 11.472], [2.967, 1.622, 5.79], [2.766, 3.223, 5.479], [8.082, 9.222, 8.757], [2.188, 3.916, 7.848], [7.433, 7.841, 9.439], [1.672, 0.965, 11.267], [8.873, 7.211, 5.231], [7.969, 4.474, 8.225], [9.904, 9.843, 5.219], [2.728, 4.519, 6.433], [1.257, 2.316, 12.086], [0.227, 0.651, 5.76], [0.451, 7.987, 6.601], [4.494, 1.259, 5.297], [7.375, 3.074, 12.022], [9.196, 9.902, 9.694], [8.185, 4.407, 9.827], [3.166, 8.447, 9.058], [1.556, 1.53, 9.719], [5.882, 8.804, 11.373], [8.563, 2.838, 5.837], [3.169, 0.583, 11.757], [8.208, 5.837, 5.807], [7.333, 1.91, 9.578], [2.876, 1.287, 7.384], [4.276, 3.088, 11.816], [8.455, 3.114, 7.451], [5.592, 3.574, 5.703], [3.616, 5.792, 12.326], [9.53, 8.482, 6.047], [0.432, 0.506, 7.376], [6.58, 5.996, 5.76], [1.726, 0.815, 5.098], [2.906, 7.689, 10.495], [4.114, 5.325, 6.694], [0.811, 6.047, 8.387], [7.326, 1.817, 5.422], [8.465, 8.976, 13.637], [5.566, 1.022, 12.739], [4.526, 1.549, 11.569], [5.88, 7.971, 10.017], [1.43, 6.865, 7.135], [8.057, 2.906, 10.58], [1.761, 5.754, 5.984], [0.206, 3.326, 11.377], [0.878, 4.345, 10.326], [8.563, 4.352, 5.152], [5.298, 6.479, 10.345], [5.712, 1.647, 7.536], [4.768, 8.577, 8.963], [5.797, 2.002, 5.965], [3.613, 8.816, 14.37], [2.737, 7.598, 7.765], [9.898, 2.016, 5.456], [7.425, 3.607, 21.562], [8.899, 10.606, 22.947], [3.33, 3.602, 17.484], [8.901, 3.606, 22.947], [1.062, 8.856, 21.844], [6.158, 8.923, 19.682], [-0.305, 5.354, 23.315], [2.175, 7.106, 21.559], [3.262, 10.505, 17.716], [4.896, 7.108, 21.365], [7.754, 1.857, 23.376], [2.503, 5.356, 23.373], [7.423, 7.109, 21.563], [0.687, 7.07, 17.594], [4.679, 3.74, 19.134], [2.061, 8.867, 18.071], [-0.306, 8.857, 23.318], [8.6, 3.3, 17.289], [4.895, 10.606, 21.366], [4.705, 10.566, 19.215], [0.743, 5.347, 19.74], [-0.431, 10.545, 15.981], [-0.352, 3.605, 21.359], [4.943, 1.856, 23.322], [2.177, 3.606, 21.559], [7.754, 8.858, 23.376], [3.649, 3.605, 22.949], [6.081, 1.835, 19.713], [6.312, 1.857, 21.851], [2.502, 1.857, 23.372], [8.837, 8.829, 19.262], [9.619, 2.498, 10.555], [6.314, 5.357, 21.849], [6.981, 5.778, 12.353], [5.084, 7.1, 19.208], [-0.672, 10.73, 19.342], [-0.354, 10.605, 21.36], [3.668, 5.686, 18.778], [-0.354, 7.107, 21.36], [7.755, 5.359, 23.375], [7.573, 1.627, 13.588], [6.31, 8.858, 21.852], [1.064, 5.354, 21.844], [8.804, 5.522, 18.935], [-0.462, 7.024, 19.305], [10.111, 3.345, 15.803], [5.961, 5.323, 19.757], [3.646, 10.606, 22.95], [0.883, 8.755, 19.746], [0.083, 6.789, 13.055], [9.127, 5.168, 15.402], [7.418, 8.976, 17.836], [1.063, 1.856, 21.843], [8.899, 7.107, 22.947], [0.576, 3.789, 17.598], [4.943, 5.355, 23.32], [0.746, 1.83, 19.665], [3.646, 7.105, 22.95], [4.898, 3.605, 21.365], [7.28, 1.899, 18.092], [10.162, 4.257, 12.555], [0.863, 1.642, 16.005], [2.501, 8.856, 23.371], [6.139, 10.636, 17.701], [-0.306, 1.857, 23.315], [5.994, 3.453, 17.632], [7.256, 10.003, 14.05], [8.671, 10.934, 17.509], [-0.695, 3.82, 19.212], [2.174, 10.606, 21.56], [7.423, 10.607, 21.563], [4.942, 8.856, 23.324], [8.811, 6.25, 12.093], [5.558, 4.366, 13.068], [9.084, 1.522, 14.999], [6.387, 7.253, 17.607], [8.907, 8.615, 16.534], [3.253, 7.657, 16.829], [0.608, 10.382, 17.841], [1.641, 5.309, 13.307], [8.713, 1.986, 19.54], [8.66, 0.781, 12.073], [1.338, 4.272, 15.175], [5.407, 5.424, 15.076], [6.958, 4.994, 16.215], [6.8, 3.21, 14.586], [2.082, 1.832, 17.846], [10.111, 7.262, 15.302], [5.262, 9.419, 13.237], [2.248, 5.397, 17.12], [8.838, 8.79, 12.012], [9.878, 9.422, 14.251], [3.647, 1.909, 19.396], [3.666, 8.669, 19.324]]}, "notes_on_the_results": {"known_limit": "Where our DFT code holds a lanthanide's 4f shell in the core, it uses pslibrary's PAW files with an added f projector. That projector was set by agreement with VASP, so a repeat in VASP isn't wholly independent. "}, "run_times": ["melt and quench of 2 cells with the learned potential PET-MAD, 64 runs (166 atoms): 2,069 to 6,482 s each on 4 vCPUs (AMD EPYC, Intel Xeon).", "r²SCAN relaxation in our DFT code, 128 runs (166 atoms): 449 to 12,205 s each on 16 vCPUs (AMD EPYC, Intel Xeon).", "HSE06 single point in our DFT code, 3 runs (166 atoms): 586 to 864 s each on 16 vCPUs (AMD EPYC, Intel Xeon)."]}